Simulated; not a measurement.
{"series": "recombinative desorption, as the cover of the other sites changes (reaction: H* + H* → H₂(g); crystal: Si; face: (001)-2×1 with rebonded SB steps; at two neighbouring rebonded atoms at a step's foot (Si–H and Si–H))", "what_changes": "the cover of the other sites", "about": "These values are gathered from the members' own records, and the series may have further members that aren't given here. A pair of members is compared in the methods that have both. The methods disagree on it if two put it in opposite orders, each by more than any stated margin, and it's otherwise too close to tell if one is within that margin. Signs are counted likewise. A percentage is null where the mean size is within the margin. Agreement between methods doesn't show that they're right.", "quantities": [{"quantity": "the barrier from the lowest earlier minimum on the surface to the saddle, in eV", "methods_and_checks": ["Plane-wave PAW DFT on slabs in the DFT code, with no zero-point terms. A learned potential proposed the structures, r²SCAN+rVV10 converged them, and any other method is a single point on those. This sort of step missed our check against measurements. Against 6 measured barriers to the desorption of H₂ from Si, Ge and diamond, and of HCl and HBr from Ge, with zero-point terms added and the lowest of our mechanisms for each, r²SCAN+rVV10 was off by 0.33 eV on average (15% of their mean size), and too high in 4. On the same structures the error was 0.34 eV (15%) in HSE06-D3(BJ), 0.43 eV (19%) in rev-vdW-DF2, 0.49 eV (21%) in RPBE. Of 8 differences over 0.3 eV between those cases, r²SCAN+rVV10 had the right sign in 8, and was off by 0.63 eV (39%) on average. Most of the references rest on desorption peaks with an assumed prefactor, and are uncertain by about 15%. The largest misses, on diamond, are each for one mechanism. RPBE has no dispersion term, so can put a state that dispersion binds, as it does a large adsorbed molecule, far too high. The methods' agreement is therefore also counted without it."], "members": [{"member": "Cl", "r²SCAN+rVV10": 2.35, "HSE06-D3(BJ)": 2.32, "rev-vdW-DF2": 2.11, "RPBE": 2.15}, {"member": "H", "r²SCAN+rVV10": 2.35, "HSE06-D3(BJ)": 2.31, "rev-vdW-DF2": 2.1, "RPBE": 2.14, "ωB97M-V": 2.82}, {"member": "none", "note": "The path rises with no saddle."}], "agreement": {"margin": 0.03, "all methods but RPBE": {"on_each_member's_sign": {"agree": 2, "disagree": 0}, "on_each_pair's_order": {"agree": 0, "disagree": 0, "too_close_to_tell": 1}}, "all methods": {"on_each_member's_sign": {"agree": 2, "disagree": 0}, "on_each_pair's_order": {"agree": 0, "disagree": 0, "too_close_to_tell": 1}}, "HSE06-D3(BJ) against r²SCAN+rVV10": {"on_each_member's_sign": {"agree": 2, "disagree": 0}, "on_each_pair's_order": {"agree": 0, "disagree": 0, "too_close_to_tell": 1}, "mean_difference": -0.035, "mean_absolute_difference_as_percent_of_the_mean_size": 1.5, "mean_absolute_difference_in_changes_between_members_as_percent_of_their_mean_size": null}, "rev-vdW-DF2 against r²SCAN+rVV10": {"on_each_member's_sign": {"agree": 2, "disagree": 0}, "on_each_pair's_order": {"agree": 0, "disagree": 0, "too_close_to_tell": 1}, "mean_difference": -0.245, "mean_absolute_difference_as_percent_of_the_mean_size": 10.4, "mean_absolute_difference_in_changes_between_members_as_percent_of_their_mean_size": null}, "RPBE against r²SCAN+rVV10": {"on_each_member's_sign": {"agree": 2, "disagree": 0}, "on_each_pair's_order": {"agree": 0, "disagree": 0, "too_close_to_tell": 1}, "mean_difference": -0.205, "mean_absolute_difference_as_percent_of_the_mean_size": 8.7, "mean_absolute_difference_in_changes_between_members_as_percent_of_their_mean_size": null}}}, {"quantity": "the largest rise on the whole way from the reactants to the products, any desorption included, in eV", "methods_and_checks": ["Plane-wave PAW DFT on slabs in the DFT code, with no zero-point terms. A learned potential proposed the structures, r²SCAN+rVV10 converged them, and any other method is a single point on those. This sort of step missed our check against measurements. Against 6 measured barriers to the desorption of H₂ from Si, Ge and diamond, and of HCl and HBr from Ge, with zero-point terms added and the lowest of our mechanisms for each, r²SCAN+rVV10 was off by 0.33 eV on average (15% of their mean size), and too high in 4. On the same structures the error was 0.34 eV (15%) in HSE06-D3(BJ), 0.43 eV (19%) in rev-vdW-DF2, 0.49 eV (21%) in RPBE. Of 8 differences over 0.3 eV between those cases, r²SCAN+rVV10 had the right sign in 8, and was off by 0.63 eV (39%) on average. Most of the references rest on desorption peaks with an assumed prefactor, and are uncertain by about 15%. The largest misses, on diamond, are each for one mechanism. RPBE has no dispersion term, so can put a state that dispersion binds, as it does a large adsorbed molecule, far too high. The methods' agreement is therefore also counted without it."], "members": [{"member": "Cl", "r²SCAN+rVV10": 2.35, "HSE06-D3(BJ)": 2.37, "rev-vdW-DF2": 2.28, "RPBE": 2.15}, {"member": "H", "r²SCAN+rVV10": 2.35, "HSE06-D3(BJ)": 2.35, "rev-vdW-DF2": 2.26, "RPBE": 2.14, "ωB97M-V": 2.82}, {"member": "none", "note": "Other bonds changed too, so its value isn't this step's."}], "agreement": {"margin": 0.03, "all methods but RPBE": {"on_each_member's_sign": {"agree": 2, "disagree": 0}, "on_each_pair's_order": {"agree": 0, "disagree": 0, "too_close_to_tell": 1}}, "all methods": {"on_each_member's_sign": {"agree": 2, "disagree": 0}, "on_each_pair's_order": {"agree": 0, "disagree": 0, "too_close_to_tell": 1}}, "HSE06-D3(BJ) against r²SCAN+rVV10": {"on_each_member's_sign": {"agree": 2, "disagree": 0}, "on_each_pair's_order": {"agree": 0, "disagree": 0, "too_close_to_tell": 1}, "mean_difference": 0.01, "mean_absolute_difference_as_percent_of_the_mean_size": 0.4, "mean_absolute_difference_in_changes_between_members_as_percent_of_their_mean_size": null}, "rev-vdW-DF2 against r²SCAN+rVV10": {"on_each_member's_sign": {"agree": 2, "disagree": 0}, "on_each_pair's_order": {"agree": 0, "disagree": 0, "too_close_to_tell": 1}, "mean_difference": -0.08, "mean_absolute_difference_as_percent_of_the_mean_size": 3.4, "mean_absolute_difference_in_changes_between_members_as_percent_of_their_mean_size": null}, "RPBE against r²SCAN+rVV10": {"on_each_member's_sign": {"agree": 2, "disagree": 0}, "on_each_pair's_order": {"agree": 0, "disagree": 0, "too_close_to_tell": 1}, "mean_difference": -0.205, "mean_absolute_difference_as_percent_of_the_mean_size": 8.7, "mean_absolute_difference_in_changes_between_members_as_percent_of_their_mean_size": null}}}, {"quantity": "the reaction energy, in eV", "methods_and_checks": ["Plane-wave PAW DFT on slabs in the DFT code, with no zero-point terms. A learned potential proposed the structures, r²SCAN+rVV10 converged them, and any other method is a single point on those. This sort of step missed our check against measurements. Against 6 measured barriers to the desorption of H₂ from Si, Ge and diamond, and of HCl and HBr from Ge, with zero-point terms added and the lowest of our mechanisms for each, r²SCAN+rVV10 was off by 0.33 eV on average (15% of their mean size), and too high in 4. On the same structures the error was 0.34 eV (15%) in HSE06-D3(BJ), 0.43 eV (19%) in rev-vdW-DF2, 0.49 eV (21%) in RPBE. Of 8 differences over 0.3 eV between those cases, r²SCAN+rVV10 had the right sign in 8, and was off by 0.63 eV (39%) on average. Most of the references rest on desorption peaks with an assumed prefactor, and are uncertain by about 15%. The largest misses, on diamond, are each for one mechanism. RPBE has no dispersion term, so can put a state that dispersion binds, as it does a large adsorbed molecule, far too high. The methods' agreement is therefore also counted without it."], "members": [{"member": "Cl", "r²SCAN+rVV10": 2.35, "HSE06-D3(BJ)": 2.37, "rev-vdW-DF2": 2.28, "RPBE": 2.12}, {"member": "H", "r²SCAN+rVV10": 2.33, "HSE06-D3(BJ)": 2.35, "rev-vdW-DF2": 2.26, "RPBE": 2.11, "ωB97M-V": 2.73}, {"member": "none", "note": "Other bonds changed too, so its value isn't this step's."}], "agreement": {"margin": 0.03, "all methods but RPBE": {"on_each_member's_sign": {"agree": 2, "disagree": 0}, "on_each_pair's_order": {"agree": 0, "disagree": 0, "too_close_to_tell": 1}}, "all methods": {"on_each_member's_sign": {"agree": 2, "disagree": 0}, "on_each_pair's_order": {"agree": 0, "disagree": 0, "too_close_to_tell": 1}}, "HSE06-D3(BJ) against r²SCAN+rVV10": {"on_each_member's_sign": {"agree": 2, "disagree": 0}, "on_each_pair's_order": {"agree": 0, "disagree": 0, "too_close_to_tell": 1}, "mean_difference": 0.02, "mean_absolute_difference_as_percent_of_the_mean_size": 0.9, "mean_absolute_difference_in_changes_between_members_as_percent_of_their_mean_size": null}, "rev-vdW-DF2 against r²SCAN+rVV10": {"on_each_member's_sign": {"agree": 2, "disagree": 0}, "on_each_pair's_order": {"agree": 0, "disagree": 0, "too_close_to_tell": 1}, "mean_difference": -0.07, "mean_absolute_difference_as_percent_of_the_mean_size": 3.0, "mean_absolute_difference_in_changes_between_members_as_percent_of_their_mean_size": null}, "RPBE against r²SCAN+rVV10": {"on_each_member's_sign": {"agree": 2, "disagree": 0}, "on_each_pair's_order": {"agree": 0, "disagree": 0, "too_close_to_tell": 1}, "mean_difference": -0.225, "mean_absolute_difference_as_percent_of_the_mean_size": 9.6, "mean_absolute_difference_in_changes_between_members_as_percent_of_their_mean_size": null}}}]}